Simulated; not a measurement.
{"formula": "Ca2Mg(PO4)2·2H2O", "space_group": "P-1", "property": "point defect", "of": {"defect": "Al on Mg's site"}, "method": {"name": "r²SCAN supercell at one k-point, searched from several starting structures in PBEsol, corrected for its size, and set against HSE06's band edges", "program": "VASP 6.6.1, with our DFT code for the band edges and the permittivity, and pydefect 0.10.1 for the correction"}, "notes": ["Charges from +1 to −1 were calculated, in a supercell of 95 atoms whose images lie 10.1 Å apart. There, at one mean-value k-point, away from Γ, VASP relaxed twelve defect structures with PBEsol, and then, with r²SCAN, the best at each charge that the defect held. A relaxation stops, often at its first step in the second functional, once it is predicted to gain under 4 meV more in the first or 8 meV in the second, and that gain is counted. One that runs out of steps may have up to 50 meV left. The size correction (after Kumagai and Oba) uses a static permittivity of 7.0 to 9.0 by axis.", "Only the nearest neighbours are listed, so longer bonds may be left out.", "The remaining notes are on the crystal's structure and ground state.", "The gap in r²SCAN is typically 20 to 30% too narrow, by our tests."], "caution": "Some of these results are doubtful; see the notes after them.", "values": {"stable_charges": null, "transition_levels": null, "formation_energy_with_fermi_level_at_valence_band_top_eV": null, "formation_energy_with_fermi_level_in_mid_gap_eV": null}, "structure": {"cell": {"a": 5.438, "b": 5.718, "c": 6.779, "alpha": 107.44, "beta": 97.22, "gamma": 108.65}, "sites": [["Ca", "2i", 0.3479, 0.6987, 0.2391], ["Mg", "1a", 0, 0, 0], ["H", "2i", 0.0803, 0.1698, 0.6831], ["H", "2i", 0.1457, 0.1231, 0.3974], ["P", "2i", 0.3359, 0.6658, 0.7559], ["O", "2i", 0.0686, 0.9497, 0.2779], ["O", "2i", 0.1063, 0.666, 0.8719], ["O", "2i", 0.2799, 0.3769, 0.6144], ["O", "2i", 0.3655, 0.8425, 0.6244], ["O", "2i", 0.4038, 0.2543, 0.0713]], "relaxed_in": "r²SCAN", "starting_structure": "a measured one from the Crystallography Open Database"}, "ground_state": {"method": "r²SCAN", "program": "our DFT code", "energy_above_hull_meV_per_atom": 0, "magnetic_order": "none"}, "notes_on_the_results": {"notes": ["The band edges are HSE06's, by our DFT code, 7.5 eV apart. Aligned by the mean electrostatic potential, HSE06's valence-band top lies 0.83 eV below r²SCAN's, and its conduction-band bottom 0.30 eV above r²SCAN's, whose gap is 6.35 eV with the supercell's settings. Unless it is said below, a deep level stays put while those edges move, so its depth changes by that edge's shift.", "The defect's levels aren't settled, since at a charge of −1 the whole cell rearranged.", "The study goes on without counting those runs of the defect, so none of the numbers below is settled. As the Fermi level rises through the gap, the defect's charge goes from +1 to 0, then −1. (+1/0) lies 6.93 eV above the valence-band top and 0.55 eV below the conduction-band bottom: its electron traps itself on a single Al (one with 6 O neighbours). That comes from the closed shell's own orbital, counted from the band edge, which avoids the self-interaction that spreads such a carrier. This level moves with that edge, so HSE06's shift is no part of its depth. In our tests an electron that spreads this far over its neighbours came out up to 1 eV deeper than in HSE06, where that charge often wasn't stable. (0/−1) isn't settled: it comes out 7.26 eV above the valence-band top and 0.21 eV below the conduction-band bottom, but would move towards the trapped electron's level by as much as that one is too deep. The crossing (+1/−1) doesn't depend on that, and lies 7.09 eV above the valence-band top.", "At a charge of +1, it has 6 O at 1.87 to 1.97 Å, where Mg had 6 O at 2.00 to 2.14 Å. At a charge of −1, it has 4 O at 2.01 to 2.19 Å and 1 H at 2.44 Å, where Mg had 6 O at 2.00 to 2.14 Å and 1 H at 2.52 Å (of which 2 O are now 2.86 to 3.00 Å away), and lies 0.8 Å off the site, and one O atom has moved 1.0 Å away from the defect's site. At a charge of 0 the defect has the trapped electron. 37% of its orbital is on one Al, with 35% in all on three O and 8% on one Ca nearby. The Al's 6 bonds to O, of 1.87 to 1.97 Å, change by between −0.04 and +0.66 Å.", "Formation energy, not settled: 1.20 eV with the Fermi level in mid-gap (−2.53 eV at the valence-band top and 4.18 eV at the conduction-band bottom), under the conditions of growth that favour the defect most, with chemical potentials, counted from the elements at 0 K, of −5.84 eV for Al and −4.96 eV for Mg, in equilibrium with H₂ gas at 1000 K and 1 bar, solid Ca₅(PO₄)₃(OH) from the Materials Project, solid Al₂(PO₄)(OH)₃ from the Materials Project, solid AlPO₄·2H₂O from the Materials Project and solid Al₄(PO₄)₃(OH)₃ from the Materials Project. Where the energy is below zero, the defect would form until it had moved the Fermi level.", "At a charge of 0 the defect can capture a hole from the valence-band top, which frees 6.93 eV. Its luminescence isn't settled, since its levels aren't, so these numbers are only for information. The atoms then move, by 5.7 amu^½ Å in mass-weighted distance, and give 3.02 eV to phonons, so the emission peaks at 3.91 eV. Of that relaxation, 0.51 eV is the correction for the cell's size, mostly for the ions' polarisation beyond it. The motion and its forces are only those within the cell. By the forces that set off that motion, the phonons' mean energy is 68 meV, and so the Huang–Rhys factor is 44. That makes the band 1.07 eV wide at half its height in the cold, and 1.15 eV at 300 K. The two states' parabolas cross 1.3 eV up, which is the classical barrier to capture without light. Any error in HSE06's gap passes into these energies.", "At a charge of −1 at least one starting structure didn't settle, or rearranged the whole cell, and is left out.", "These further numbers aren't settled. Another state at a charge of −1 isn't counted, since the whole cell rearranged. If it is counted, then by r²SCAN's own states, at +1, 0 and −1, without the trapped one, (+1/−1) lies 1.36 eV below the conduction-band bottom."], "on_the_method": {"known_error": "Twenty donors' levels were 0.15 eV from measured ones on average, but the seven deeper than 0.1 eV were 0.4 off and the worst 1.4; formation energies were 0.5 eV off for Schottky and Frenkel pairs, nearly all in halides, and a like calculation of neutral oxygen vacancies was 0.8 eV off."}}, "run_times": {"this_property": ["Our DFT code, r²SCAN single point (19 atoms, 60 k-points): 15 s on 4 vCPUs (Intel Xeon).", "Our DFT code, HSE06 single point with band energies (19 atoms, 36 k-points, bands at 1 k-point): 45 s on 16 vCPUs (Intel Xeon).", "Our DFT code, r²SCAN single point with band energies (19 atoms, 120 k-points, bands at 4 k-points): 6 s on 16 vCPUs (Intel Xeon).", "Our DFT code, r²SCAN DFPT Γ-point phonons, permittivity and Born charges with their ground state (19 atoms, 60 k-points, further k-points of its own for the field's response): 32 s on 16 vCPUs (AMD EPYC).", "pydefect, finite-size charge corrections, 19 runs: 2 to 4 s each on 4 vCPUs (Intel Xeon), summing to 48 s.", "Its runs, timed or not, include those on the perfect crystal, and any on an element, but not those behind its hull of competing phases."]}}